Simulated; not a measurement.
{"formula": "SrCa2Ge4", "space_group": "Immm", "property": "Bader charges", "method": {"name": "r²SCAN, with Bader's analysis of the density", "program": "our DFT code", "known_error": "In our tests on over 100 crystals, our DFT code's and VASP's mean charges of an element differed by 0.01 e in the median, and by about 0.3 e at most, in perchlorates, where our DFT code's match a calculation with all the electrons."}, "notes": ["Sites are numbered by element in the order of the structure's list, and are given only where an element's atoms differ by 0.05 e or more.", "A Bader charge is not an oxidation state: in a salt it's usually smaller, and in an alloy it also counts how the atoms share the space.", "Our own script averages the atoms' charges, and gives any maximum of the density on a bond between two like atoms of a non-metal or metalloid to those atoms.", "Electrons between the atoms, as in an electride, count as an atom's unless the density has a maximum there."], "values": {"mean_charges_e": {"Sr": 1.37, "Ca": 1.35, "Ge": -1.02}, "charges_of_unlike_sites_e": {"Ge1": -0.87, "Ge2": -1.17}, "mean_basin_volumes_Å3": {"Sr": 20.0, "Ca": 15.2, "Ge": 31.1}}, "structure": {"cell": {"a": 4.063, "b": 4.619, "c": 18.599}, "sites": [["Sr", "2a", 0, 0, 0], ["Ca", "4j", 0.5, 0, 0.1827], ["Ge", "4i", 0, 0, 0.4283], ["Ge", "4j", 0.5, 0, 0.3464]], "relaxed_in": "r²SCAN", "starting_structure": "a calculated one from the Alexandria database"}, "ground_state": {"method": "r²SCAN", "program": "our DFT code", "energy_above_hull_meV_per_atom": 33, "magnetic_order": "none"}, "run_times": {"this_property": ["Our DFT code, r²SCAN single point with Bader charges (7 atoms, 512 k-points): 20 s on 4 vCPUs (AMD EPYC)."]}}